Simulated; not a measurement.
{"formula": "NbN2F5", "space_group": "Imm2", "property": "Pockels effect", "method": {"name": "r²SCAN perturbation theory for χ⁽²⁾, the Raman tensors and the Born charges, and r²SCAN+rVV10 finite displacements for the vibrations at Γ, in a clamped cell at 0 K and at low optical frequency", "program": "The DFT code, with our own scripts for combining those by Veithen, Gonze and Ghosez's formula", "known_error": "In our tests on ten bulk crystals with gaps over 1.5 eV in r²SCAN, a main entry was typically 16% from the measured one and 0.6 to 1.3 times it, but three or four times off against films of AlN and GaN, and other entries were rougher."}, "notes": ["r is in Voigt's notation, with x, y and z along a, b and c. Symmetry gives the entries that aren't listed, and all change sign in the inverted crystal.", "Each largest value is over all polarisations of the light and directions of the field. The field's sense, which isn't given, is the one that makes r positive, and its parts' signs follow that.", "A field E changes the refractive index n by −n³rE/2.", "The remaining notes are on the crystal's structure and ground state.", "The gap of a halide in r²SCAN+rVV10 is typically 25 to 35% too narrow, by our tests."], "structure": {"cell": {"a": 7.185, "b": 8.498, "c": 4.198}, "sites": [["Nb", "2a", 0, 0, 0], ["N", "4c", 0.4239, 0, 0.4026], ["F", "2a", 0, 0, 0.4517], ["F", "8e", 0.1786, 0.152, 0.912]], "relaxed_in": "r²SCAN+rVV10", "starting_structure": "a calculated one from the Alexandria database"}, "values": {"largest_r_pm_per_V": 2.33, "largest_n3r_pm_per_V": 6.82, "largest_n3r_over_the_permittivity_along_the_field_pm_per_V": 1.53, "of_the_largest_r": {"light_polarised": "along b", "field": "along c", "electrons_part_pm_per_V": 0.29, "ions_part_pm_per_V": 2.04, "clamped_permittivity_along_the_field": 4.46, "vibrations_that_give_most": [{"frequency_cm-1": 199, "part_pm_per_V": 1.87, "kinetic_energy": "66% on F and 31% on Nb"}, {"frequency_cm-1": 557, "part_pm_per_V": 0.35, "kinetic_energy": "89% on F and 11% on Nb"}, {"frequency_cm-1": 714, "part_pm_per_V": -0.35, "kinetic_energy": "97% on F"}]}, "r_pm_per_V": {"r23": 2.33, "r13": 1.55, "r33": 1.23, "r42": 0.58, "r51": 0.0}, "electrons_parts_pm_per_V": {"r23": 0.29, "r13": 0.28, "r33": -0.84, "r42": 0.3, "r51": 0.3}, "ions_parts_pm_per_V": {"r23": 2.04, "r13": 1.28, "r33": 2.08, "r42": 0.28, "r51": -0.3}, "refractive_indices_for_light_polarised": {"along a": 1.477, "along b": 1.431, "along c": 1.418}}, "ground_state": {"method": "r²SCAN+rVV10", "program": "dft", "energy_above_hull_meV_per_atom": 61, "magnetic_order": "none"}, "notes_on_the_results": {"notes": ["The electrons' response keeps r²SCAN's own gap, which is about 5.8 eV on its k-mesh, though a mesh can miss the band edges. The cell is clamped, as above its acoustic resonances, so the part that a piezoelectric strain adds is left out.", "The product n³r is largest for about the same light and field as r.", "The ratio of n³r to the clamped permittivity along the field is largest for about the same light and field as r."]}, "run_times": {"this_property": ["r²SCAN DFPT Raman tensors and χ⁽²⁾ with their ground state (8 atoms, 4×4×4 k-mesh, 6×6×6 k-mesh for the density and further k-points of its own for the field's response): 51 s on 16 vCPUs (Intel Xeon).", "r²SCAN+rVV10 finite-difference Γ-point phonons with their ground state (8 atoms, 80 k-points): 57 s on 16 vCPUs (Intel Xeon).", "r²SCAN DFPT permittivity and Born charges with their ground state (8 atoms, 80 k-points, further k-points of its own for the field's response): 24 s on 4 vCPUs (Intel Xeon).", "Together these used 30 vCPU-minutes."]}}